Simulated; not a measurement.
{"formula": "K3AgCo2F9", "space_group": "C2/m", "property": "band gap", "method": {"name": "HSE06, without phonons or spin–orbit coupling", "program": "dft", "known_error": "In our tests on 44 magnetic insulators of 3d metals, HSE06 missed the measured gap, mostly an edge of absorption, by 0.7 eV on average, and was usually too wide."}, "notes": ["Whether the gap is direct is judged in the zone of the magnetic cell, which is twice as large as the crystal's primitive cell and folds its bands.", "HSE06 can hold up moments and open a false gap in a compound that is really a metal, as many with one d electron or a mixed valence are.", "The remaining notes are on the crystal's structure and ground state.", "r²SCAN+U can choose the wrong magnetic order, or give one to a crystal that really has none."], "caution": "The crystal's structure or ground state is in some doubt; see the notes after the results.", "structure": {"cell": {"a": 10.242, "b": 5.799, "c": 7.25, "beta": 92.5}, "sites": [["K", "2a", 0, 0, 0], ["K", "4i", 0.3282, 0, 0.6702], ["Ag", "2c", 0, 0, 0.5], ["Co", "4i", 0.3389, 0, 0.1563], ["F", "2b", 0, 0.5, 0], ["F", "4e", 0.25, 0.25, 0], ["F", "4i", 0.1947, 0, 0.3271], ["F", "8j", 0.0707, 0.2556, 0.6892]], "relaxed_in": "r²SCAN+U (U = 2.3 eV on Co)", "starting_structure": "a calculated one from the Alexandria database"}, "values": {"band_gap_eV": 0.93, "gap_type": "indirect", "least_direct_gap_eV": 0.99, "sizes_of_the_largest_moments_within_atomic_spheres_μB": {"Co": 2.58, "Ag": 0.57}}, "ground_state": {"method": "r²SCAN+U", "program": "dft", "energy_above_hull_meV_per_atom": 16, "band_gap_eV": 0.23, "magnetic_order": "antiferromagnetic"}, "notes_on_the_results": {"notes": ["The remaining notes are on the crystal's structure and ground state.", "The crystal's relaxation began in space group P-3m1 with 15 atoms in the primitive cell, and didn't keep that symmetry.", "Against the structure on which the magnetic orders were first compared, the lowest one's relaxation strains the crystal by up to 2.8% and shifts atoms by up to 0.22 Å."]}, "run_times": {"this_property": ["HSE06 single point with band energies, 3 runs (30 atoms, 18 k-points, spin-polarised): from 70 s to 2.5 min (both of those: bands at 6 k-points) on 16 vCPUs (Intel Xeon), summing to 6.0 min.", "PBEsol+U single point, 2 runs (30 atoms, 8 k-points, spin-polarised): 22 to 31 s each on 4 vCPUs (Intel Xeon).", "PBEsol+U search for the lowest filling of the orbitals (30 atoms, 8 k-points, spin-polarised, light settings): 2.7 min on 4 vCPUs (Intel Xeon).", "Together these used 1.8 vCPU-hours."]}}